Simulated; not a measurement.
{"formula": "MgSb4Se7", "space_group": "P-3m1", "property": "infrared spectrum", "method": {"name": "r²SCAN+rVV10, from the harmonic vibrations at Γ and the Born charges, with the response to a field in r²SCAN", "program": "dft", "known_error": "In our tests of r²SCAN on 200 measured infrared and Raman lines of 41 crystals, half of the frequencies were within 1.6% and nine in ten within 7%, soft ones worst, but no intensity was compared with a measurement."}, "notes": ["By symmetry, the optical modes are 5A1g + 5Eg, seen in Raman spectra alone; and 6A2u + 6Eu, seen in infrared spectra alone.", "Only a few kinds of bond are examined in naming a mode's motion, so it may also stretch others.", "The lines are at their harmonic, transverse frequencies. Stability away from Γ wasn't calculated. Intensities are areas, averaged over directions and for a mole of the formula as it's written. A relative one has the largest as 100, and is null where symmetry forbids the line. Brackets give the direction of the field that is absorbed. Only the main shares of the kinetic energy are given.", "The remaining notes are on the crystal's structure and ground state.", "The ground state's two gaps alone don't show whether spin–orbit coupling has inverted the bands.", "With spin–orbit coupling a gap in r²SCAN+rVV10 is usually too narrow, unless the bands are inverted, so it needn't be nearer the real one than the gap without."], "caution": "Some of these results are doubtful; see the notes after them.", "values": {"infrared_active_lines": 12, "strongest_line_cm-1": 64, "its_intensity_km_per_mol": 3247, "total_intensity_km_per_mol": 8495, "highest_polar_longitudinal_frequency_cm-1": 280, "lines": [{"frequency_cm-1": 17, "symmetry": "Eu (⊥ c)", "relative_intensity": 0, "raman_active": false, "kinetic_energy": "Sb 57%, Se 41%"}, {"frequency_cm-1": 28, "symmetry": "A2u (∥ c)", "relative_intensity": 0, "raman_active": false, "kinetic_energy": "Se 52%, Sb 46%"}, {"frequency_cm-1": 35, "symmetry": "Eg", "relative_intensity": null, "raman_active": true, "kinetic_energy": "Sb 70%, Se 30%"}, {"frequency_cm-1": 50, "symmetry": "Eg", "relative_intensity": null, "raman_active": true, "kinetic_energy": "Sb 76%, Se 24%"}, {"frequency_cm-1": 60, "symmetry": "A1g", "relative_intensity": null, "raman_active": true, "kinetic_energy": "Se 50%, Sb 50%"}, {"frequency_cm-1": 64, "symmetry": "Eu (⊥ c)", "relative_intensity": 100, "raman_active": false, "kinetic_energy": "Se 51%, Sb 45%", "motion": "stretches Sb–Se"}, {"frequency_cm-1": 81, "symmetry": "Eu (⊥ c)", "relative_intensity": 75, "raman_active": false, "kinetic_energy": "Se 60%, Sb 39%", "motion": "stretches Sb–Se"}, {"frequency_cm-1": 81, "symmetry": "Eg", "relative_intensity": null, "raman_active": true, "kinetic_energy": "Se 80%, Sb 20%", "motion": "stretches Sb–Se"}, {"frequency_cm-1": 84, "symmetry": "A1g", "relative_intensity": null, "raman_active": true, "kinetic_energy": "Sb 51%, Se 49%"}, {"frequency_cm-1": 124, "symmetry": "A2u (∥ c)", "relative_intensity": 4, "raman_active": false, "kinetic_energy": "Se 86%", "motion": "stretches Sb–Se"}, {"frequency_cm-1": 126, "symmetry": "Eu (⊥ c)", "relative_intensity": 32, "raman_active": false, "kinetic_energy": "Se 77%"}, {"frequency_cm-1": 132, "symmetry": "Eg", "relative_intensity": null, "raman_active": true, "kinetic_energy": "Se 77%, Sb 23%", "motion": "stretches Sb–Se"}, {"frequency_cm-1": 136, "symmetry": "Eu (⊥ c)", "relative_intensity": 0, "raman_active": false, "kinetic_energy": "Se 99%"}, {"frequency_cm-1": 142, "symmetry": "Eg", "relative_intensity": null, "raman_active": true, "kinetic_energy": "Se 89%"}, {"frequency_cm-1": 156, "symmetry": "A2u (∥ c)", "relative_intensity": 2, "raman_active": false, "kinetic_energy": "Se 98%", "motion": "stretches Sb–Se"}, {"frequency_cm-1": 163, "symmetry": "A1g", "relative_intensity": null, "raman_active": true, "kinetic_energy": "Se 100%"}, {"frequency_cm-1": 192, "symmetry": "A2u (∥ c)", "relative_intensity": 11, "raman_active": false, "kinetic_energy": "Se 53%, Sb 43%", "motion": "stretches Sb–Se"}, {"frequency_cm-1": 199, "symmetry": "Eu (⊥ c)", "relative_intensity": 22, "raman_active": false, "kinetic_energy": "Mg 79%, Se 19%", "motion": "stretches Mg–Se"}, {"frequency_cm-1": 206, "symmetry": "A2u (∥ c)", "relative_intensity": 1, "raman_active": false, "kinetic_energy": "Se 51%, Sb 48%", "motion": "stretches Sb–Se"}, {"frequency_cm-1": 212, "symmetry": "A1g", "relative_intensity": null, "raman_active": true, "kinetic_energy": "Se 50%, Sb 50%", "motion": "stretches Sb–Se"}, {"frequency_cm-1": 213, "symmetry": "A1g", "relative_intensity": null, "raman_active": true, "kinetic_energy": "Se 50%, Sb 50%", "motion": "stretches Sb–Se"}, {"frequency_cm-1": 265, "symmetry": "A2u (∥ c)", "relative_intensity": 15, "raman_active": false, "kinetic_energy": "Mg 87%", "motion": "stretches Mg–Se"}]}, "structure": {"cell": {"a": 4.014, "c": 22.511}, "sites": [["Mg", "1a", 0, 0, 0], ["Sb", "2d", "1/3", "2/3", 0.1526], ["Sb", "2d", "1/3", "2/3", 0.4164], ["Se", "1b", 0, 0, 0.5], ["Se", "2c", 0, 0, 0.2204], ["Se", "2d", "1/3", "2/3", 0.6525], ["Se", "2d", "1/3", "2/3", 0.934]], "relaxed_in": "r²SCAN+rVV10", "starting_structure": "a calculated one from the Alexandria database"}, "ground_state": {"method": "r²SCAN+rVV10", "program": "dft", "energy_above_hull_meV_per_atom": 24, "magnetic_order": "none"}, "notes_on_the_results": {"notes": ["The Born charges, as means over directions and each element's atoms, are 3.43 for Mg, 5.32 for Sb and −3.53 for Se. A line's dipole needn't follow from the mean Born charges, since their principal values run from 1.95 to 7.48 for Sb and from −5.03 to −0.65 for Se.", "The lowest vibration at Γ, at 17 cm⁻¹, is too near zero to tell whether the crystal would distort.", "Spin–orbit coupling may invert the bands, and these values, which leave it out, could then be far off.", "The remaining notes are on the crystal's structure and ground state.", "In r²SCAN+rVV10, a gap as narrow as this crystal's is often half the real one, or less."]}, "run_times": {"this_property": ["r²SCAN+rVV10 finite-difference Γ-point phonons with their ground state, 2 runs (12 atoms): 2.5 min (162 k-points) and 6.5 min (576 k-points) on 16 vCPUs (Intel Xeon).", "r²SCAN DFPT permittivity and Born charges with their ground state (12 atoms, 162 k-points, further k-points of its own for the field's response): 87 s on 16 vCPUs (Intel Xeon).", "Together these used 2.8 vCPU-hours."]}}